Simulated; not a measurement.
{"formula": "Sc2CrZrS6", "space_group": "R3", "property": "magnetic ground state among collinear orders", "method": {"name": "r²SCAN", "program": "dft", "known_error": "On metals of V to Ni other than oxides and halides in our tests, it told rightly whether a magnet has a net moment or is an antiferromagnet in 82 of 96, made strong magnets' net moments 14% too large on average, and gave moments to 13 of 22 that have no magnetic order. Its competing phases and elements may have used any of our builds. Put on one zero, their energies agreed within 0.13 meV per atom in nine of ten, but about one magnetic run in fifty ended in another state."}, "notes": ["The moments are spins alone, and a site's is that within a sphere whose radius is about 0.4 of its atom's shortest bond.", "A label such as Sc1 counts that element's sites, in the structure's order.", "The polarisation is averaged over about 0.1 eV.", "Without a U, r²SCAN can turn an insulating sulfide or selenide with moments into a metal, as r²SCAN did GaV₄S₈ in our tests, though most such metals had no gap in HSE06 either.", "r²SCAN can give a metal moments that are too large, or that the real one lacks, and can choose the wrong order."], "caution": "Some of these results are doubtful; see the notes after them.", "values": {"magnetic_order": "ferromagnetic", "kind_of_order_is_decided_in_this_method": true, "net_moment_μB_per_formula_unit": 4.0, "magnetisation_T": 0.23, "site_moments_μB": {"Sc1": 0.07, "Sc2": 0.04, "Cr": 3.24, "Zr": 0.17}, "spin_polarisation_at_fermi_level_percent": 100, "whole_band_gap_of_the_insulating_spin_eV": 1.9, "list_of_orders": [{"order": "parallel spins", "energy_meV_per_magnetic_atom": 0}, {"order": "spins opposed in 2/3 of the Cr–Cr pairs at 6.36 Å and 2/3 at 6.91 Å", "energy_meV_per_magnetic_atom": 15.3}, {"order": "spins opposed in 1/3 of the Cr–Cr pairs at 6.36 Å and 1/6 at 6.91 Å", "energy_meV_per_magnetic_atom": 26}, {"order": "spins opposed in 2/3 of the Cr–Cr pairs at 6.36 Å and 1/3 at 6.91 Å", "energy_meV_per_magnetic_atom": 56}]}, "structure": {"cell": {"a": 6.364, "c": 17.548}, "sites": [["Sc", "3a", 0, 0, 0], ["Sc", "3a", 0, 0, 0.5002], ["Cr", "3a", 0, 0, 0.1893], ["Zr", "3a", 0, 0, 0.6899], ["S", "9b", 0.0232, 0.3466, 0.262], ["S", "9b", 0.0304, 0.6748, 0.7651]], "relaxed_in": "r²SCAN", "starting_structure": "a calculated one from the Alexandria database"}, "ground_state": {"method": "r²SCAN", "program": "dft", "energy_above_hull_meV_per_atom": 67}, "notes_on_the_results": {"notes": ["By their coarse meshes of k-points, the list's energies can be several meV off.", "This is the lowest state found from seven collinear starts. The list's distances and energies, per Cr, are from rougher runs with fewer k-points, on the structure relaxed from parallel spins. With the two compared states relaxed and with the full k-points, the best other state lies 14.8 meV per Cr higher. The list leaves out further states, from +66 up.", "The Cr ions lie on a symmetry axis and, by a rough count from the net moment, may have their d level partly filled. Uniform strains that split it led to no clearly lower state, but no run started from a Jahn–Teller distortion that alternates from ion to ion. So r²SCAN could have missed a gap that needs such a distortion, or an order of the orbitals or charges.", "It is a half-metal, with its gap in the minority spin."]}}